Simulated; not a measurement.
{"material": "amorphous Y₀.₇Zr₀.₃O₁.₆₅ on GaN", "family": "amorphous insulators on GaN and silicon carbide", "design": {"channel": "GaN", "host": "Y", "guest": "Zr", "share": 0.3, "nitrogen": 0}, "what": "one cell of amorphous Y₀.₇Zr₀.₃O₁.₆₅", "formula": "Y26Zr11O61", "method": "Quenched from the melt with the learned potential PET-MAD, which also gave the vibrations, and relaxed with its cell in r²SCAN (our DFT code). The gap with vibrations is from one snapshot, so its difference from the gap at rest is noisy. A gap is at Γ. It passes over one filled level for every 20 anions, and up to as many empty ones that are spread over fewer than ten atoms. The optical permittivity is from r²SCAN in VASP.", "check_against_measurements": {"summary": "Barriers for holes were compared with 18 photoemission values from three groups, mostly of simple oxides on GaN. A change of insulator within one group's values was 0.63 eV off, against 1.03 eV for predicting no change, but among the metal oxides alone it was hardly better than predicting no change. Barriers for electrons failed the same check (1.6 eV off, no better than no change), and oxynitrides, the interface's own dipole and the other properties are unchecked.", "properties": {"barrier for holes": {"bar": "missed, with an error in a change of 0.63 eV, where 0.5 was allowed and predicting no change gives 1.03", "least_change_taken_as_resolved": "0.65 eV"}}, "failed": {"barrier for electrons": "an error in a change of 1.63 eV, against a bar of 0.50 and 1.60 for predicting no change"}}, "known_limit": "Against 12 measured cases on GaN and SiC, ten of this method's conduction edges were within about 0.8 eV, as often high as low. MgO's was about 3 eV too low, and that of an oxide of Al and Ti 1.5 eV too high. So a change in the barrier for electrons between insulators was no better than predicting none.", "caveats": ["By our own rule, a cell is partly crystallised if its cations' strongest Bragg peak is over half a perfect crystal's. Glassy ones have 0.15 to 0.4 of it, and some lie between.", "The hybrid's gaps of these glasses can miss those of real films by about 2 eV either way. Silica's is 9.9 eV against a measured 8.9 (Afanas'ev and Stesmans, 2000), and MgO's barriers on GaN are 2.3 eV for holes and 0.1 for electrons, against a measured 1.2 and 2.8 (Supardan and colleagues, 2019)."], "quench_ps": 13.8, "partly_crystallised": false, "density_g_cm3": 5.142, "optical_permittivity_zz": 4.013, "gap_ev": {"r2scan": 4.481, "hse06": 5.52, "dielectric_dependent_pbe0": 6.256, "dielectric_dependent_pbe0_with_vibrations": 6.057}, "cations": {"Y": {"anions_around": 6.462, "median_bond_angstrom": 2.298}, "Zr": {"anions_around": 6.182, "median_bond_angstrom": 2.123}}, "largest_force_left_ev_angstrom": 0.046, "structure_from_learned_potential": {"lattice_angstrom": [[11.203, 0.0, 0.0], [0.0, 11.203, 0.0], [0.0, 0.0, 11.203]], "sites_fractional": [["O", 0.8498, 0.9269, 0.3017], ["Y", 0.4464, 0.1894, 0.3118], ["Y", 0.5335, 0.9451, 0.1686], ["O", 0.2405, 0.7597, 0.0198], ["Y", 0.2707, 0.6108, 0.3204], ["Y", 0.7622, 0.5923, 0.5522], ["O", 0.8728, 0.5463, 0.9085], ["O", 0.63, 0.5431, 0.4119], ["Zr", 0.1696, 0.2436, 0.8009], ["O", 0.5874, 0.8037, 0.2868], ["O", 0.1828, 0.4277, 0.3267], ["O", 0.6469, 0.862, 0.0348], ["O", 0.1531, 0.926, 0.4863], ["O", 0.7229, 0.6006, 0.1127], ["Zr", 0.4998, 0.5285, 0.5469], ["Y", 0.7639, 0.7381, 0.2559], ["O", 0.0861, 0.5813, 0.0765], ["O", 0.24, 0.1606, 0.6454], ["O", 0.0868, 0.9398, 0.0072], ["Y", 0.5483, 0.5215, 0.0578], ["O", 0.8844, 0.4846, 0.6776], ["Y", 0.6442, 0.9947, 0.8904], ["O", 0.0238, 0.772, 0.655], ["O", 0.6134, 0.3512, 0.1839], ["O", 0.9725, 0.7522, 0.8997], ["O", 0.3659, 0.4987, 0.4391], ["O", 0.8206, 0.76, 0.4818], ["O", 0.7643, 0.2309, 0.4962], ["O", 0.34, 0.9687, 0.126], ["Y", 0.1536, 0.2605, 0.2227], ["O", 0.8847, 0.8097, 0.1083], ["Y", 0.0909, 0.1107, 0.5136], ["O", 0.37, 0.5611, 0.1485], ["Y", 0.2552, 0.3488, 0.5099], ["O", 0.9124, 0.0196, 0.5117], ["O", 0.4115, 0.8667, 0.6311], ["O", 0.1035, 0.6281, 0.4453], ["Zr", 0.0098, 0.48, 0.3629], ["Y", 0.0021, 0.8044, 0.4258], ["O", 0.1113, 0.8061, 0.2484], ["Zr", 0.2583, 0.5851, 0.0096], ["Y", 0.3741, 0.0307, 0.7189], ["Y", 0.5992, 0.2525, 0.6298], ["O", 0.6312, 0.6065, 0.8818], ["Y", 0.9376, 0.0145, 0.149], ["Zr", 0.8955, 0.3207, 0.5967], ["O", 0.4077, 0.5837, 0.9054], ["Y", 0.6904, 0.3698, 0.3615], ["O", 0.0893, 0.0788, 0.2595], ["O", 0.5295, 0.2958, 0.4479], ["Y", 0.2438, 0.9486, 0.3055], ["Zr", 0.4166, 0.2403, 0.9847], ["O", 0.8556, 0.003, 0.785], ["O", 0.7971, 0.3262, 0.9979], ["O", 0.2844, 0.3604, 0.9087], ["O", 0.8334, 0.1724, 0.2397], ["Y", 0.0258, 0.9066, 0.8077], ["Y", 0.8956, 0.4883, 0.0931], ["O", 0.216, 0.9127, 0.7782], ["Zr", 0.7742, 0.0676, 0.3887], ["O", 0.0631, 0.2138, 0.9391], ["O", 0.0441, 0.3094, 0.4829], ["Zr", 0.3231, 0.4825, 0.7701], ["O", 0.7983, 0.0786, 0.0127], ["Y", 0.5087, 0.7344, 0.777], ["O", 0.6858, 0.8303, 0.7829], ["Y", 0.7872, 0.9032, 0.6251], ["Y", 0.5107, 0.8499, 0.4586], ["O", 0.9182, 0.6066, 0.2708], ["Y", 0.8877, 0.183, 0.8683], ["Y", 0.0084, 0.6032, 0.7758], ["Y", 0.7692, 0.7295, 0.9515], ["O", 0.5535, 0.1209, 0.0321], ["O", 0.3298, 0.7697, 0.4134], ["O", 0.4163, 0.3804, 0.6494], ["O", 0.6234, 0.1018, 0.2625], ["Y", 0.2403, 0.7781, 0.597], ["O", 0.5469, 0.112, 0.7516], ["O", 0.0084, 0.2071, 0.6992], ["Zr", 0.0541, 0.7638, 0.0804], ["O", 0.7729, 0.2708, 0.7361], ["O", 0.4414, 0.905, 0.8814], ["O", 0.2583, 0.1927, 0.3882], ["O", 0.304, 0.1216, 0.8917], ["Y", 0.7245, 0.4401, 0.835], ["O", 0.5402, 0.3625, 0.9377], ["O", 0.586, 0.6904, 0.5908], ["O", 0.1861, 0.5891, 0.8362], ["O", 0.8535, 0.4447, 0.4532], ["Zr", 0.2802, 0.932, 0.9638], ["O", 0.1745, 0.3987, 0.6958], ["O", 0.6411, 0.45, 0.6441], ["Zr", 0.7056, 0.2073, 0.1124], ["O", 0.3444, 0.2529, 0.1456], ["O", 0.4269, 0.9989, 0.3535], ["O", 0.9849, 0.3712, 0.2183], ["O", 0.6597, 0.9859, 0.5066], ["O", 0.3706, 0.6222, 0.6604]]}, "structure_after_r2scan": {"lattice_angstrom": [[11.548, 0.325, 0.202], [0.325, 10.997, 0.671], [0.202, 0.671, 10.965]], "sites_fractional": [["O", 0.8847, 0.9695, 0.3465], ["Y", 0.4632, 0.1829, 0.3083], ["Y", 0.5001, 0.892, 0.1602], ["O", 0.1679, 0.8261, 0.9712], ["Y", 0.2834, 0.6145, 0.3079], ["Y", 0.7736, 0.594, 0.5403], ["O", 0.8692, 0.5203, 0.9042], ["O", 0.642, 0.5597, 0.4035], ["Zr", 0.1582, 0.268, 0.8148], ["O", 0.5968, 0.8104, 0.308], ["O", 0.2166, 0.414, 0.327], ["O", 0.6465, 0.8226, 0.0462], ["O", 0.1251, 0.9194, 0.4832], ["O", 0.7186, 0.5427, 0.1358], ["Zr", 0.5051, 0.5546, 0.5424], ["Y", 0.735, 0.7054, 0.2426], ["O", 0.2047, 0.6237, 0.1199], ["O", 0.2499, 0.193, 0.6672], ["O", 0.0243, 0.0128, 0.9714], ["Y", 0.5419, 0.5091, 0.0603], ["O", 0.8767, 0.4618, 0.6731], ["Y", 0.6596, 0.9841, 0.9121], ["O", 0.93, 0.7483, 0.6376], ["O", 0.5733, 0.3382, 0.2043], ["O", 0.9812, 0.7074, 0.9196], ["O", 0.4013, 0.4998, 0.4232], ["O", 0.8409, 0.7149, 0.3958], ["O", 0.7259, 0.2632, 0.4847], ["O", 0.3098, 0.8847, 0.1362], ["Y", 0.1911, 0.2563, 0.2198], ["O", 0.8701, 0.795, 0.1105], ["Y", 0.1094, 0.1072, 0.5583], ["O", 0.4373, 0.6621, 0.1443], ["Y", 0.298, 0.3352, 0.5115], ["O", 0.9082, 0.1094, 0.5378], ["O", 0.4217, 0.8952, 0.6285], ["O", 0.0991, 0.615, 0.4017], ["Zr", 0.0344, 0.4559, 0.3542], ["Y", 0.0021, 0.7919, 0.4173], ["O", 0.0696, 0.8353, 0.2157], ["Zr", 0.3246, 0.7263, 0.0116], ["Y", 0.3575, 0.025, 0.751], ["Y", 0.5843, 0.2552, 0.6376], ["O", 0.633, 0.5907, 0.8892], ["Y", 0.9209, 0.9724, 0.1528], ["Zr", 0.8867, 0.2959, 0.5828], ["O", 0.3912, 0.5929, 0.9113], ["Y", 0.7079, 0.4033, 0.3185], ["O", 0.1354, 0.0727, 0.1828], ["O", 0.4657, 0.2315, 0.4927], ["Y", 0.2467, 0.9527, 0.3249], ["Zr", 0.4285, 0.2209, 0.9594], ["O", 0.8629, 0.9779, 0.8081], ["O", 0.7894, 0.298, 0.9846], ["O", 0.3033, 0.3516, 0.8898], ["O", 0.8048, 0.2442, 0.2294], ["Y", 0.0419, 0.8783, 0.8263], ["Y", 0.9161, 0.3938, 0.0769], ["O", 0.183, 0.9545, 0.71], ["Zr", 0.7794, 0.1078, 0.3944], ["O", 0.0389, 0.2851, 0.9542], ["O", 0.0552, 0.3141, 0.5002], ["Zr", 0.3052, 0.5162, 0.7733], ["O", 0.7787, 0.0636, 0.0353], ["Y", 0.5246, 0.7358, 0.7731], ["O", 0.6875, 0.8331, 0.792], ["Y", 0.8085, 0.9107, 0.6473], ["Y", 0.5455, 0.8912, 0.4676], ["O", 0.966, 0.5586, 0.1832], ["Y", 0.897, 0.1603, 0.8801], ["Y", 0.0027, 0.5789, 0.759], ["Y", 0.7784, 0.6956, 0.9535], ["O", 0.5441, 0.0822, 0.0525], ["O", 0.3148, 0.7682, 0.4138], ["O", 0.4058, 0.4121, 0.6567], ["O", 0.6405, 0.097, 0.2811], ["Y", 0.2593, 0.798, 0.6046], ["O", 0.5111, 0.1294, 0.8019], ["O", 0.0176, 0.2054, 0.724], ["Zr", 0.0407, 0.705, 0.0994], ["O", 0.7662, 0.2414, 0.7364], ["O", 0.4156, 0.8571, 0.8934], ["O", 0.2455, 0.1526, 0.3943], ["O", 0.2725, 0.1132, 0.9176], ["Y", 0.7295, 0.4243, 0.8247], ["O", 0.5616, 0.3313, 0.96], ["O", 0.609, 0.7113, 0.583], ["O", 0.1788, 0.6675, 0.7504], ["O", 0.8656, 0.4425, 0.431], ["Zr", 0.188, 0.9933, 0.0381], ["O", 0.1521, 0.4378, 0.7245], ["O", 0.6306, 0.4517, 0.6425], ["Zr", 0.6756, 0.205, 0.1074], ["O", 0.3637, 0.2312, 0.1313], ["O", 0.4294, 0.9907, 0.3227], ["O", 0.0217, 0.3308, 0.2333], ["O", 0.68, 0.0046, 0.526], ["O", 0.3975, 0.6458, 0.6608]]}, "run_times": ["r²SCAN and HSE06 on the channel's crystal in our DFT code (4 atoms): 11 s on 16 vCPUs (Intel Xeon).", "melt, quench and vibrations of the glass with PET-MAD, 6 runs (98 atoms): 1,967 to 2,085 s each on 4 vCPUs (AMD EPYC).", "r²SCAN relaxation of the glass in our DFT code, 6 runs (98 atoms): 103 to 769 s each on 16 vCPUs (AMD EPYC, Intel Xeon).", "levels of the glass in our DFT code, once with HSE06 and twice with dielectric-dependent PBE0, 6 runs (98 atoms): 238 to 758 s each on 16 vCPUs (AMD EPYC, Intel Xeon).", "melt and quench of the insulator on the channel with PET-MAD, 10 runs (283 atoms): 1,321 to 1,735 s each on 16 vCPUs (AMD EPYC).", "r²SCAN relaxation of the stack in our DFT code, 10 runs (373 atoms): 359 to 1,157 s each on 16 vCPUs (AMD EPYC, Intel Xeon)."]}